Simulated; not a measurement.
{"series": "Permittivity and gap: perovskite SrMO₃, as a (111) film at 0% biaxial strain", "what_changes": "M", "about": "These values are gathered from the members' own records, and the series may have further members that aren't given here. A pair of members is compared in the methods that have both. The methods disagree on it if two put it in opposite orders, each by more than any stated margin, and it's otherwise too close to tell if one is within that margin. Signs are counted likewise. A percentage is null where the mean size is within the margin. Agreement between methods doesn't show that they're right.", "quantities": [{"quantity": "1000 over the static permittivity normal to the film", "methods_and_checks": [{"for": ["Hf", "Sn", "Zr"], "about": "DFT in VASP at 0 K, in small ordered cells, from structures that the learned potential PET-MAD proposed. Each functional has its own relaxations. A ferroelectric cell's permittivity is that of one frozen domain. So a dopant or strain that makes it more polar can lower it here, and yet raise it at room temperature, by bringing the Curie point nearer. No such permittivity has a check against measurements. Of the checks against measurements that bear on such cells, r²SCAN+rVV10 passed 2 and missed 1, as the members' records say."}, {"for": ["Ti"], "about": "DFT in VASP at 0 K, in small ordered cells, from structures that the learned potential PET-MAD proposed. Each functional has its own relaxations. A ferroelectric cell's permittivity is that of one frozen domain. So a dopant or strain that makes it more polar can lower it here, and yet raise it at room temperature, by bringing the Curie point nearer. No such permittivity has a check against measurements. Of the checks against measurements that bear on such cells, r²SCAN+rVV10 passed 2 and missed 3, as the members' records say. Undoped SrTiO₃ is slightly ferroelectric here in r²SCAN+rVV10 and PBEsol, but not in the LDA, so a change that undoes this can raise its permittivity. The real crystal isn't polar even when cold, because of its ions' quantum motion, which is left out here."}], "members": [{"member": "Hf", "r²SCAN+rVV10": 34.5, "PBEsol": 31.8, "LDA": 34.4}, {"member": "Sn", "r²SCAN+rVV10": 59.5, "PBEsol": 56.1, "LDA": 60.0}, {"member": "Ti", "note": "By formal charges, its ions' shifts give a polarisation in µC/cm² of 8.6 in r²SCAN+rVV10, 13.4 in PBEsol and 0 in the LDA. Its own record lists a doubt.", "r²SCAN+rVV10": 3.0, "PBEsol": 6.2, "LDA": 1.5}, {"member": "Zr", "r²SCAN+rVV10": 28.1, "PBEsol": 25.7, "LDA": 29.0}], "agreement": {"margin": 0.6, "all methods": {"on_each_member's_sign": {"agree": 4, "disagree": 0}, "on_each_pair's_order": {"agree": 6, "disagree": 0}}, "PBEsol against r²SCAN+rVV10": {"on_each_member's_sign": {"agree": 4, "disagree": 0}, "on_each_pair's_order": {"agree": 6, "disagree": 0}, "mean_difference": -1.32, "mean_absolute_difference_as_percent_of_the_mean_size": 9.4, "mean_absolute_difference_in_changes_between_members_as_percent_of_their_mean_size": 11.4}, "LDA against r²SCAN+rVV10": {"on_each_member's_sign": {"agree": 4, "disagree": 0}, "on_each_pair's_order": {"agree": 6, "disagree": 0}, "mean_difference": -0.05, "mean_absolute_difference_as_percent_of_the_mean_size": 2.4, "mean_absolute_difference_in_changes_between_members_as_percent_of_their_mean_size": 4.4}}}, {"quantity": "1000 over the mean static permittivity", "methods_and_checks": [{"for": ["Hf", "Sn", "Zr"], "about": "DFT in VASP at 0 K, in small ordered cells, from structures that the learned potential PET-MAD proposed. Each functional has its own relaxations. A ferroelectric cell's permittivity is that of one frozen domain. So a dopant or strain that makes it more polar can lower it here, and yet raise it at room temperature, by bringing the Curie point nearer. No such permittivity has a check against measurements. Of the checks against measurements that bear on such cells, r²SCAN+rVV10 passed 2 and missed 1, as the members' records say."}, {"for": ["Ti"], "about": "DFT in VASP at 0 K, in small ordered cells, from structures that the learned potential PET-MAD proposed. Each functional has its own relaxations. A ferroelectric cell's permittivity is that of one frozen domain. So a dopant or strain that makes it more polar can lower it here, and yet raise it at room temperature, by bringing the Curie point nearer. No such permittivity has a check against measurements. Of the checks against measurements that bear on such cells, r²SCAN+rVV10 passed 2 and missed 3, as the members' records say. Undoped SrTiO₃ is slightly ferroelectric here in r²SCAN+rVV10 and PBEsol, but not in the LDA, so a change that undoes this can raise its permittivity. The real crystal isn't polar even when cold, because of its ions' quantum motion, which is left out here."}], "members": [{"member": "Hf", "r²SCAN+rVV10": 36.1, "PBEsol": 33.0, "LDA": 35.5}, {"member": "Sn", "r²SCAN+rVV10": 62.4, "PBEsol": 58.1, "LDA": 62.1}, {"member": "Ti", "note": "By formal charges, its ions' shifts give a polarisation in µC/cm² of 8.6 in r²SCAN+rVV10, 13.4 in PBEsol and 0 in the LDA. In r²SCAN+rVV10 a direction is too flat to resolve, so the value may be as low as 0. Its own record lists a doubt.", "r²SCAN+rVV10": 1.5, "PBEsol": 3.3, "LDA": 1.1}, {"member": "Zr", "r²SCAN+rVV10": 29.0, "PBEsol": 26.6, "LDA": 29.8}], "agreement": {"margin": 0.6, "all methods": {"on_each_member's_sign": {"agree": 4, "disagree": 0}, "on_each_pair's_order": {"agree": 6, "disagree": 0}}, "PBEsol against r²SCAN+rVV10": {"on_each_member's_sign": {"agree": 4, "disagree": 0}, "on_each_pair's_order": {"agree": 6, "disagree": 0}, "mean_difference": -2.0, "mean_absolute_difference_as_percent_of_the_mean_size": 9.0, "mean_absolute_difference_in_changes_between_members_as_percent_of_their_mean_size": 10.0}, "LDA against r²SCAN+rVV10": {"on_each_member's_sign": {"agree": 4, "disagree": 0}, "on_each_pair's_order": {"agree": 6, "disagree": 0}, "mean_difference": -0.125, "mean_absolute_difference_as_percent_of_the_mean_size": 1.6, "mean_absolute_difference_in_changes_between_members_as_percent_of_their_mean_size": 2.3}}}, {"quantity": "the permittivity between fields of ±1 MV/cm normal to the film", "methods_and_checks": [{"for": ["Hf", "Sn", "Zr"], "about": "DFT in VASP at 0 K, in small ordered cells, from structures that the learned potential PET-MAD proposed. Each functional has its own relaxations. For such cells it has no check against measurements."}, {"for": ["Ti"], "about": "DFT in VASP at 0 K, in small ordered cells, from structures that the learned potential PET-MAD proposed. Each functional has its own relaxations. Of the checks against measurements that bear on such cells, r²SCAN+rVV10 passed none and missed 1, as the members' records say."}], "members": [{"member": "Hf", "r²SCAN+rVV10": 29.1, "PBEsol": 31.4, "LDA": 29.2}, {"member": "Sn", "r²SCAN+rVV10": 16.9, "PBEsol": 17.8, "LDA": 16.6}, {"member": "Ti", "note": "The field switches it in r²SCAN+rVV10 and PBEsol. Its own record lists a doubt.", "r²SCAN+rVV10": 302.0, "PBEsol": 340.0, "LDA": 262.0}, {"member": "Zr", "r²SCAN+rVV10": 35.9, "PBEsol": 38.8, "LDA": 33.4}], "agreement": {"margin": 7.9, "all methods": {"on_each_member's_sign": {"agree": 4, "disagree": 0}, "on_each_pair's_order": {"agree": 5, "disagree": 0, "too_close_to_tell": 1}}, "PBEsol against r²SCAN+rVV10": {"on_each_member's_sign": {"agree": 4, "disagree": 0}, "on_each_pair's_order": {"agree": 5, "disagree": 0, "too_close_to_tell": 1}, "mean_difference": 11.0, "mean_absolute_difference_as_percent_of_the_mean_size": 11.5, "mean_absolute_difference_in_changes_between_members_as_percent_of_their_mean_size": 13.0}, "LDA against r²SCAN+rVV10": {"on_each_member's_sign": {"agree": 4, "disagree": 0}, "on_each_pair's_order": {"agree": 5, "disagree": 0, "too_close_to_tell": 1}, "mean_difference": -10.7, "mean_absolute_difference_as_percent_of_the_mean_size": 11.2, "mean_absolute_difference_in_changes_between_members_as_percent_of_their_mean_size": 14.2}}}, {"quantity": "the gap, in eV", "methods_and_checks": ["DFT in VASP at 0 K, in small ordered cells, from structures that the learned potential PET-MAD proposed. Each functional has its own relaxations, but for the hybrids and any G₀W₀, which are on the r²SCAN+rVV10 structures. Of the checks against measurements that bear on such cells, HSE06 passed 1 and missed none, as the members' records say."], "members": [{"member": "Hf", "r²SCAN+rVV10": 4.77, "PBEsol": 4.17, "LDA": 4.13, "HSE06": 5.86, "dielectric-dependent hybrid": 6.38}, {"member": "Sn", "r²SCAN+rVV10": 2.67, "PBEsol": 2.0, "LDA": 2.26, "HSE06": 3.63, "dielectric-dependent hybrid": 4.14}, {"member": "Ti", "note": "Its own record lists a doubt.", "r²SCAN+rVV10": 2.39, "PBEsol": 2.11, "LDA": 1.97, "HSE06": 3.51, "dielectric-dependent hybrid": 3.43}, {"member": "Zr", "r²SCAN+rVV10": 4.29, "PBEsol": 3.75, "LDA": 3.79, "HSE06": 5.35, "dielectric-dependent hybrid": 5.77}], "agreement": {"margin": 0.02, "all methods": {"on_each_member's_sign": {"agree": 4, "disagree": 0}, "on_each_pair's_order": {"agree": 5, "disagree": 1}}, "PBEsol against r²SCAN+rVV10": {"on_each_member's_sign": {"agree": 4, "disagree": 0}, "on_each_pair's_order": {"agree": 5, "disagree": 1}, "mean_difference": -0.522, "mean_absolute_difference_as_percent_of_the_mean_size": 14.8, "mean_absolute_difference_in_changes_between_members_as_percent_of_their_mean_size": 14.0}, "LDA against r²SCAN+rVV10": {"on_each_member's_sign": {"agree": 4, "disagree": 0}, "on_each_pair's_order": {"agree": 6, "disagree": 0}, "mean_difference": -0.492, "mean_absolute_difference_as_percent_of_the_mean_size": 14.0, "mean_absolute_difference_in_changes_between_members_as_percent_of_their_mean_size": 8.8}, "HSE06 against r²SCAN+rVV10": {"on_each_member's_sign": {"agree": 4, "disagree": 0}, "on_each_pair's_order": {"agree": 6, "disagree": 0}, "mean_difference": 1.06, "mean_absolute_difference_as_percent_of_the_mean_size": 30.0, "mean_absolute_difference_in_changes_between_members_as_percent_of_their_mean_size": 5.8}, "dielectric-dependent hybrid against r²SCAN+rVV10": {"on_each_member's_sign": {"agree": 4, "disagree": 0}, "on_each_pair's_order": {"agree": 6, "disagree": 0}, "mean_difference": 1.4, "mean_absolute_difference_as_percent_of_the_mean_size": 39.7, "mean_absolute_difference_in_changes_between_members_as_percent_of_their_mean_size": 19.6}}}]}